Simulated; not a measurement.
{"formula": "Na2CuO2", "space_group": "Immm", "property": "band gap", "method": {"name": "HSE06, without phonons or spin–orbit coupling", "program": "dft", "known_error": "In our tests on nine magnetic oxides of copper, HSE06's gap was always wider than the measured one, by 1.4 eV on average."}, "notes": ["Whether the gap is direct is judged in the zone of the magnetic cell, which is 4 times as large as the crystal's primitive cell and folds its bands.", "The remaining notes are on the crystal's structure and ground state.", "r²SCAN binds monovalent Cu in oxides too weakly against divalent Cu and the metal, by about 0.1 eV for each Cu atom in our test against measurement. So it makes Cu₂O unstable against CuO and Cu, though the real one is stable.", "r²SCAN can choose the wrong magnetic order, or give one to a crystal that really has none."], "values": {"band_gap_eV": 2.4, "gap_type": "direct", "least_direct_gap_eV": 2.4, "sizes_of_the_largest_moments_within_atomic_spheres_μB": {"Cu": 0.68, "O": 0.17}}, "structure": {"cell": {"a": 2.941, "b": 4.479, "c": 9.811}, "sites": [["Na", "4i", 0, 0, 0.3127], ["Cu", "2a", 0, 0, 0], ["O", "4j", 0.5, 0, 0.1322]], "relaxed_in": "r²SCAN", "starting_structure": "a calculated one from the Materials Project"}, "ground_state": {"method": "r²SCAN", "program": "dft", "energy_above_hull_meV_per_atom": 25, "band_gap_eV": 1.27, "magnetic_order": "antiferromagnetic"}, "notes_on_the_results": {"notes": ["The remaining notes are on the crystal's structure and ground state.", "Another structure of this formula, one from the Materials Project in space group Cmc2_1, lies 11 meV per atom below the crystal."]}, "run_times": {"this_property": ["HSE06 single point with band energies (20 atoms, 32 k-points, bands at 3 k-points, spin-polarised): 38 s on 16 vCPUs (AMD EPYC)."]}}